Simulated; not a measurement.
{"formula": "Rh2Ir", "space_group": "P-3m1", "property": "plasma frequency and Fermi velocity", "method": {"name": "r²SCAN", "program": "The DFT code and BoltzTraP2 26.3.1", "known_error": "In our tests on 28 metals, its plasma frequencies missed the measured ones by 13% in the median and were mostly too high, most of all in the magnets Fe and FeSn, at 1.7 and 2.6 times the measured."}, "notes": ["BoltzTraP2 interpolated the bands from 1429 irreducible k-points. The sums over the Fermi surface are at 300 K, without spin–orbit coupling. The plasma frequency is Drude's, unscreened. All electrons are taken to have one mean free path λ, which isn't calculated. Correlations that make electrons heavier are left out."], "caution": "The crystal's structure or ground state is in some doubt; see the notes after the results.", "structure": {"cell": {"a": 2.697, "c": 6.609}, "sites": [["Rh", "2d", "1/3", "2/3", 0.3325], ["Ir", "1a", 0, 0, 0]], "relaxed_in": "r²SCAN", "starting_structure": "a calculated one from the Alexandria database"}, "values": {"plasma_frequency_eV": 9.46, "rms_fermi_velocity_1e5_m_per_s": 6.74, "resistivity_times_mean_free_path_1e-16_ohm_m2": 3.89, "lowest_plasma_frequency_eV": 8.95, "highest_plasma_frequency_eV": 9.7, "resistivity_times_mean_free_path_along_best_axis_1e-16_ohm_m2": 3.62, "resistivity_times_mean_free_path_along_worst_axis_1e-16_ohm_m2": 4.56}, "ground_state": {"method": "r²SCAN", "program": "dft", "energy_above_hull_meV_per_atom": 9, "magnetic_order": "none"}, "notes_on_the_results": {"notes": ["The plasma frequency is 9.70 eV in the ab plane and 8.95 along c, with a root mean square of 9.46. On their own k-mesh, these sums have 1.05 states per eV and atom at the Fermi level.", "The resistivity times λ is 3.62 × 10⁻¹⁶ Ω m² in the ab plane and 4.56 along c, with a harmonic mean of 3.89.", "The remaining notes are on the crystal's structure and ground state.", "The crystal lies 9 meV per atom above another structure of this formula, one from Alexandria in space group Immm."]}, "run_times": {"this_property": ["r²SCAN single point with band energies, 5 runs (3 atoms, 1,125 k-points): from 6 s (bands at 204 k-points) to 15 s (bands at 1,429 k-points) on 4 vCPUs (Intel Xeon), summing to 54 s.", "BoltzTraP2, band interpolation and Boltzmann transport, 3 runs (3 atoms, 8 bands): from 18 s (449 irreducible k-points) to 25 s (1,429 irreducible k-points) on 4 vCPUs (AMD EPYC), summing to 62 s.", "Together these used 7.7 vCPU-minutes."]}}